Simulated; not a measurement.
{"step": "Mo((CH3)3CN)* → Mo(CH3C(CH2)(CH3)N)* + H*", "face": "Mo(110)", "about": "Part of a network of reactions for the thermal atomic layer deposition of Mo on itself. The slab was cut from the crystal at rev-vdW-DF2's lattice (a = 3.149 Å), and is 6.7 Å thick, with its lowest 50% of atoms held. In rev-vdW-DF2's tests of this slab with Cl, CO and an adatom, a finer k-mesh than the energies' moved an energy of adsorption by up to 0.03 eV (1.5%), a wider cell (where the site was the same) by 0.02 eV (0.8%), and more held layers by 0.02 eV (0.9%), where the percentages are of those energies' mean size. ", "method": "Plane-wave PAW DFT in our DFT code. rev-vdW-DF2 made the structures and vibrations, from starts that learned potentials proposed, and r²SCAN+rVV10, optB88-vdW and RPBE are single points on those structures. optB88-vdW is close kin to rev-vdW-DF2, so their agreement shows little, and RPBE has no dispersion, so it binds large fragments too weakly. A star marks what is adsorbed. Each fragment is alone in its cell on a clean face, where a film that grows is crowded and rough. Energies are electronic, with no zero-point energy unless they say so. The slab is Mo64, with its lowest 32 atoms held, in a cell of 1.12 nm² by 25 Å, with a dipole correction. Its k-mesh is 2×2 shifted for structures and 3×3 for energies, which are extrapolated from a Gaussian smearing of 0.2 eV. Each energy had a search for lower electronic states. rev-vdW-DF2's also tested for a magnet, and the other methods have spin only where it found one. Wavenumbers are with the slab held still, so by the reduced mass the stretch of a bond to one of its atoms is too low, by up to about half where that atom is much the lighter. Reactants and products are each at their lowest found, and apart, from runs that aren't among those timed here. Atoms count as bonded within 1.22 times the sum of their covalent radii plus 0.1 Å, and hollows of different stacking aren't told apart.", "search": "The learned potential PET-MAD began 18 scans and 40 guesses with the bonds half made, and refined the lowest, which it also tried at 24 other places. Another learned potential climbed from 32 copies of the lowest tops. A second search began from a low pose of Mo((CH3)3CN)* that DFT had relaxed, and DFT also tried pulling that apart. DFT tried 5 of the lowest paths, and a lower one may exist. Moves between sites and conformers are taken to be faster than the step. One calculator jumped between all these structures, which is the likely cause of any warning on its trajectory's energy.", "known_errors": ["Against 15 barriers of small molecules on Ru, Rh, Ir and NiAl, derived from measurements (three are those of functionals that match molecular beams, one of them RPBE), the mean absolute error was 0.41 eV (46% of the mean size) in rev-vdW-DF2, 0.50 (55%) in r²SCAN+rVV10, 0.35 (39%) in optB88-vdW and 0.16 (18%) in RPBE. On average rev-vdW-DF2 put the 7 from the gas 0.56 eV (77%) too low, the 5 splittings on the surface 0.29 eV (31%) too low and the 3 recombinations 0.28 eV (22%) too high. In rev-vdW-DF2, 29 differences between them of over 0.2 eV (0.87 on average) were 58% off, and 86% had the right sign. So rev-vdW-DF2 missed our pass mark (0.2 eV and 25%, with differences under 50% off and 85% right in sign). RPBE met it. Trends between faces are barely tested. No measured case had a halogen, a precursor or a large ligand, or was on Mo or a silicide.", "In all 26 whole reactions that were checked against tabulated enthalpies (of metal halides, carbonyls and RuO₄), all four methods put the way from the gaseous precursor to the film too far uphill, by a mean 1.6 to 1.9 eV a molecule (47% to 57% of the mean size). Their spread doesn't show this error, and how it's shared among the steps is unknown.", "A random 162 steps were searched again on PET-MAD alone, about three times as hard and from another seed. In rev-vdW-DF2 its top was over 0.1 eV lower (about 14% of a typical barrier) in 24, and that much higher in 11. Only 10 of the lower ones were converged saddles that lead to the products, and those were at most 0.5 eV lower.", "As a test of the program alone, VASP made r²SCAN+rVV10 single points on the same structures for 1099 steps of smaller fragments without spin. Its barriers differed from our DFT code's by a mean 0.004 eV (0.6% of their mean size), and by at most 0.03."], "outcome": "The top is a saddle that was converged on DFT's forces, with a negative curvature along its mode. DFT relaxations from its two sides gave the structures before and after it. Those could stop at 0.05 eV/Å, so either may be a shelf and no true minimum.", "top_above_the_reactants_eV": {"rev-vdW-DF2": 0.76, "r²SCAN+rVV10": 0.82, "optB88-vdW": 0.83, "RPBE": 0.82, "range": "0.07 eV, 9% of their mean size (0.07 eV without RPBE)"}, "reaction_energy_eV": {"rev-vdW-DF2": -0.19, "r²SCAN+rVV10": -0.27, "optB88-vdW": -0.08, "RPBE": 0.05, "range": "0.32 eV, 217% of their mean size (0.19 eV without RPBE)", "signs": "differ, but only by RPBE's"}, "rates": {"about": "By transition-state theory, at kT/h over the highest in free energy of the top and the two sides, with no tunnelling, diffusion or count of equivalent paths. Where two fragments meet, a constant is per site, and is to be multiplied by both coverages. The adsorbate's atoms vibrate harmonically on a rigid slab, with imaginary modes and those under 50 cm⁻¹ raised to that, which understates the entropy of what is loosely bound.", "°C": [200, 300, 400], "forward": {"rev-vdW-DF2_zero_point_change_to_the_top_eV": -0.14, "rev-vdW-DF2_prefactor_over_the_top_at_300_°C_per_s": "2.3e+12", "log10_rate_constant_per_s": {"rev-vdW-DF2": [5.7, 6.9, 7.8], "r²SCAN+rVV10": [5.1, 6.4, 7.3], "optB88-vdW": [5.0, 6.3, 7.3], "RPBE": [5.1, 6.4, 7.3], "range": [0.7, 0.6, 0.5], "range_without_RPBE": [0.7, 0.6, 0.5]}}, "backward": {"rev-vdW-DF2_zero_point_change_to_the_top_eV": 0.03, "rev-vdW-DF2_prefactor_over_the_top_at_300_°C_per_s": "8.4e+12", "log10_rate_constant_per_s": {"rev-vdW-DF2": [2.5, 4.3, 5.7], "r²SCAN+rVV10": [1.0, 3.1, 4.6], "optB88-vdW": [3.0, 4.8, 6.0], "RPBE": [4.4, 5.9, 7.0], "range": [3.4, 2.8, 2.4], "range_without_RPBE": [2.0, 1.7, 1.4]}}}, "in_rev-vdW-DF2": {"apart": {"Mo((CH3)3CN)*": "Mo to 4 Mo; N to 3 Mo", "Mo(CH3C(CH2)(CH3)N)*": "Mo to 4 Mo; C to 2 Mo; H to 1 Mo; N to 3 Mo", "H*": "H to 3 Mo"}, "along_the_path": {"before": {"eV_against_the_top_on_the_structures_mesh": -0.77, "parting_C11–H14_Å": 1.11, "bonded": "Mo to 4 Mo; N to 3 Mo"}, "top": {"eV_against_the_top_on_the_structures_mesh": 0.0, "parting_C11–H14_Å": 1.55, "bonded": "Mo to 4 Mo; H to 1 Mo; N to 3 Mo"}, "after": {"eV_against_the_top_on_the_structures_mesh": -0.73, "parting_C11–H14_Å": 3.14, "bonded": "Mo to 4 Mo; C to 1 Mo; H to 1 Mo; N to 3 Mo"}}, "at_the_top": {"bonds_to_the_slab_Å": {"Mo1–Mo(s)": [2.4, 2.45, 2.78, 3.01], "H14–Mo(s)": [2.02], "N15–Mo(s)": [2.08, 2.08, 2.14]}, "own_bonds_Å": {"C2–C6": 1.53, "C6–C7": 1.53, "Mo1–C11": 2.31, "C6–C11": 1.54, "Mo1–H14": 1.75, "C6–N15": 1.51}, "bader_charge_e": -0.98, "bader_charges_e": {"Mo1": 0.26, "C2": 0.01, "C6": 0.32, "C7": 0.01, "C11": -0.25, "N15": -1.19}, "work_function_eV": {"clean": 4.84, "with_it": 4.14}, "d_band_centre_of_the_bonded_atoms_when_clean_eV": -0.21, "largest_move_of_a_slab_atom_Å": 0.19, "wavenumbers_cm-1": "826i 71 83 117 131 177 208 222 261 272 290 341 383 414 496 519 566 589 788 846 864 908 930 969 1001 1023 1114 1178 1208 1338 1351 1365 1413 1422 1435 1436 1744 2867 2908 2913 2974 2978 2982 2997 3003", "structure_Å": "Mo1 0.00 0.00 1.90; C2 3.73 -1.65 3.43; H3 4.74 -1.90 3.06; H4 3.05 -2.45 3.11; H5 3.76 -1.62 4.53; C6 3.28 -0.29 2.88; C7 4.22 0.81 3.39; H8 5.26 0.61 3.07; H9 4.20 0.86 4.49; H10 3.92 1.80 2.99; C11 1.83 -0.01 3.31; H12 1.56 -0.52 4.25; H13 1.65 1.08 3.41; H14 1.43 -0.98 2.15; N15 3.33 -0.33 1.38; Mo(s) -0.97 -1.26 0.03; Mo(s) -1.94 1.36 0.04; Mo(s) 1.80 -1.25 0.19; Mo(s) 0.76 1.35 0.06; Mo(s) 4.58 -1.32 0.05; Mo(s) 3.54 1.29 0.08"}}, "doubts": ["Some of these results are doubtful; see the notes after them."], "notes_on_the_results": {"doubts": ["Mo((CH3)3CN)* has a ligand that touches its Mo only by another atom than the usual N, which is 3.47 Å away.", "Mo((CH3)3CN)* is 0.47 eV higher in rev-vdW-DF2 in the lowest pose found with no bond past the usual limit."]}, "run_times": ["a search for a fragment's poses with the learned potential PET-MAD (79 atoms): 205 s on 16 vCPUs (AMD EPYC).", "a search for a step's saddles with the learned potential PET-MAD, 2 runs (79 atoms): 665 to 777 s each on 16 vCPUs (AMD EPYC).", "rev-vdW-DF2 search for a saddle and its ends in our DFT code, with the learned potential PET-MAD choosing the steps, 4 runs (79 atoms): 469 to 3,303 s each on 16 vCPUs (AMD EPYC, Intel Xeon).", "rev-vdW-DF2 relaxation of a slab in our DFT code (64 atoms): 29 s on 16 vCPUs (AMD EPYC).", "rev-vdW-DF2 single point on a slab in our DFT code, with a search for lower electronic states, 3 runs (64 to 79 atoms): 20 to 622 s each on 16 vCPUs (AMD EPYC, Intel Xeon).", "r²SCAN+rVV10 single point on a slab in our DFT code, with a search for lower electronic states, 2 runs (64 to 79 atoms): 166 to 227 s each on 16 vCPUs (AMD EPYC, Intel Xeon).", "optB88-vdW single point on a slab in our DFT code, with a search for lower electronic states, 2 runs (64 to 79 atoms): 41 to 219 s each on 16 vCPUs (AMD EPYC, Intel Xeon).", "RPBE single point on a slab in our DFT code, with a search for lower electronic states, 2 runs (64 to 79 atoms): 45 to 102 s each on 16 vCPUs (AMD EPYC, Intel Xeon).", "searches for saddles and their ends with a learned potential, and not DFT (79 atoms): 27 s on one shared H100.", "rev-vdW-DF2 force constants of an adsorbate by finite differences in our DFT code, 3 runs (79 atoms): 500 to 960 s each on 16 vCPUs (AMD EPYC, Intel Xeon)."]}